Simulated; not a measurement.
{"reaction": "Ta(SiMe3)Cl4 → TaCl4 + SiMe3", "what": "Loss of SiMe3 from tetrachloro(trimethylsilyl)tantalum as a radical, in the gas", "ligands": {"SiMe3": "trimethylsilyl"}, "about": "Each species is calculated as one uncharged molecule in vacuum, in its lowest form found, whatever its form in a real solid, liquid or vapour. Molecules are chosen to fill series, and some have never been made.", "series": ["Loss of X from TaCl4X as a radical, in the gas"], "method": {"program": "The DFT code, in Gaussian basis sets, with all electrons and scalar relativity (X2C).", "structures": "Shapes, conformers and spins were searched with the learned potential OrbMol-v2. The lowest few of each spin were then relaxed in PBE0-D3(BJ), which also gave the harmonic vibrations. That used x2c-TZVPPall on C and H, and the energies' basis on other atoms.", "energies": "Single points on those structures, each with a search for lower electronic states, in x2c-TZVPPall (quadruple zeta from K on) with added diffuse functions, and with no counterpoise correction. Open shells are unrestricted, and so is a singlet where that lowers it. Each species has the spin that is lowest in ωB97M-V, which is the main method. ωB97M(2) is a double hybrid. Its second-order term can fail badly for a partly filled d shell, above all in the first row.", "CCSD(T)": "On restricted Hartree–Fock orbitals, in x2c-TZVPPall, plus MP2's change on going to x2c-QZVPPall with added diffuse functions. Hf to Hg instead have cc-pwCVTZ-PP and cc-pwCVQZ-PP, with core potentials. The valence is correlated, with any shells just under it, and the rest is frozen. It isn't extrapolated to a complete basis.", "thermal_terms": "An ideal gas at 1 bar, of rigid rotors with PBE0-D3(BJ)'s unscaled harmonic vibrations. The entropy of modes under about 100 cm⁻¹ is damped by Grimme's formula. Only one conformer counts, so entropies and free energies of floppy molecules are rough. All the methods share these terms, and the spin–orbit shift.", "charges_and_bond_orders": "Intrinsic charges and spin populations come from the DFT code's own form of intrinsic atomic orbitals, and bond orders are Wiberg–Mayer indices in similar orbitals.", "spin_orbit_coupling": "Its shift is that of self-consistent two-component PBE0, in a triple-zeta basis with spin–orbit core potentials on heavy atoms. A light degenerate radical has its first-order lowering instead, and a free F, Cl or Br atom has its hydride's shift plus that lowering (an atom's from the DFT code's built-in PBE atom)."}, "check_against_measurements": "This reaction counts as unchecked, as the check had too few cases like it. On 30 measured transition metals' bond enthalpies (nearly all to F, Cl or methyl, and none of them to Zr or Hf), ωB97M-V is off by a mean of 18 kJ/mol (4.8%), and passes the marks that were set beforehand.", "check_of_the_search": "Of 139 random reactions that were searched again, with 2.5 times the effort and other random starts, 0 of 263 species and 2 of 32 saddles came out over 4 kJ/mol lower. The largest fall in a barrier was 41 kJ/mol (13%). The reaction enthalpies moved by a mean of 0.1 kJ/mol (0.04%). That leaves out 1 whose repeat hadn't ended.", "products_less_reactants": {"enthalpy_at_298_K_kJ_per_mol": {"ωB97M-V": 197.7, "PBE0-D3(BJ)": 194.4, "r²SCAN-D4": 187.0, "ωB97M(2)": 208.5, "CCSD(T)": 205.4}, "agreement": "The 5 values agree on its sign. They span 21 kJ/mol, or 11% of ωB97M-V's.", "its_parts_kJ_per_mol": {"ωB97M-V electronic energy": 206.5, "spin–orbit shift": -1.8, "PBE0-D3(BJ) zero-point energy": -6.8, "heating to 298 K": -0.2}, "PBE0-D3(BJ)_entropy_at_298_K_J_per_mol_K": 181, "ωB97M-V_Gibbs_energy_at_1_bar_kJ_per_mol": {"298 K": 144, "500 K": 106, "700 K": 70}, "D3(BJ)_dispersion's_part_of_PBE0's_value_kJ_per_mol": 25.4}, "the_broken_bond_in_PBE0-D3(BJ)": {"ligand": "SiMe3", "distances_Å": {"Ta–Si": 2.668}, "bond_order": 0.82, "relaxed_force_constant_N_per_m": 124, "ligand's_intrinsic_charge_e": 0.02, "ligand's_Bader_charge_e": 0.15, "electronic_energy_to_part_the_unrelaxed_fragments_kJ_per_mol": 251, "their_relaxation_afterwards_kJ_per_mol": {"the rest": -47, "the ligand": -1}}, "ceilings_on_the_rate": {"method": "A rough ceiling, as no path was searched: the equilibrium constant, times the rate at which the two products would rejoin if every collision of hard spheres 5 Å across did so, and at most kT/h. A barrier to rejoining, a change of spin or the need to line up makes the real rate lower, perhaps by powers of ten. It's the forward rate alone, in the high-pressure limit, so a small molecule at a reactor's pressure can be far slower, and a surface far faster. The rates aren't checked against measurements, and an error of 10 kJ/mol changes one 8-fold at 300 °C. The methods share their entropies, whose error can be tenfold too, and isn't in the spread.", "200 °C": {"log10_of_the_rate_per_s": {"ωB97M-V": -2.6, "PBE0-D3(BJ)": -2.2, "r²SCAN-D4": -1.4, "ωB97M(2)": -3.8, "CCSD(T)": -3.4}, "spread_across_methods_in_powers_of_ten": 2.4, "in_ωB97M-V": {"set_by": "the products' parting", "ΔH_kJ_per_mol": 195, "log10_of_the_prefactor_of_exp(−ΔH/RT)_per_s": 19.0}}, "300 °C": {"log10_of_the_rate_per_s": {"ωB97M-V": 1.2, "PBE0-D3(BJ)": 1.5, "r²SCAN-D4": 2.2, "ωB97M(2)": 0.2, "CCSD(T)": 0.5}, "spread_across_methods_in_powers_of_ten": 2.0, "in_ωB97M-V": {"set_by": "the products' parting", "ΔH_kJ_per_mol": 194, "log10_of_the_prefactor_of_exp(−ΔH/RT)_per_s": 18.9}}, "400 °C": {"log10_of_the_rate_per_s": {"ωB97M-V": 3.8, "PBE0-D3(BJ)": 4.1, "r²SCAN-D4": 4.7, "ωB97M(2)": 3.0, "CCSD(T)": 3.2}, "spread_across_methods_in_powers_of_ten": 1.7, "in_ωB97M-V": {"set_by": "the products' parting", "ΔH_kJ_per_mol": 192, "log10_of_the_prefactor_of_exp(−ΔH/RT)_per_s": 18.8}}}, "species": [{"species": "Ta(SiMe3)Cl4", "name": "tetrachloro(trimethylsilyl)tantalum", "formula": "C3H9Cl4SiTa", "spin": "singlet", "starts_relaxed": {"by the learned potential": 24, "by DFT, until clearly higher": 2}, "in_PBE0-D3(BJ)": {"bonds_to_the_centre": [{"ligand": "SiMe3", "count": 1, "distances_Å": {"Ta–Si": 2.668}, "bond_order": 0.82, "relaxed_force_constant_N_per_m": 124, "ligand's_intrinsic_charge_e": 0.02}, {"ligand": "Cl", "count": 2, "distances_Å": {"Ta–Cl": 2.273}, "bond_order": 1.04, "relaxed_force_constant_N_per_m": 246, "ligand's_intrinsic_charge_e": -0.27}, {"ligand": "Cl", "count": 2, "distances_Å": {"Ta–Cl": 2.296}, "bond_order": 0.98, "relaxed_force_constant_N_per_m": 237, "ligand's_intrinsic_charge_e": -0.29}], "angles_degrees": {"Cl–Ta–Cl": [93, 132, 165], "Cl–Ta–Si": [80, 84, 114]}, "centre's_charge_e": {"intrinsic": 1.1, "Bader": 2.06}, "dipole_moment_D": 1.6, "highest_filled_level_eV": -7.23, "orbital_gap_eV": 4.26, "zero_point_energy_kJ_per_mol": 306.9, "entropy_at_298_K_J_per_mol_K": 538, "strongest_harmonic_infrared_bands_[cm⁻¹,km/mol]": [[371, 130], [402, 116], [857, 332], [1265, 61], [3044, 18]], "atoms_Å": "Ta 0.000 0.000 0.000; C 1.812 1.647 -2.751; Si 0.363 2.077 -1.635; C -1.221 2.291 -2.622; C 0.743 3.696 -0.770; H 2.719 1.461 -2.172; H 2.010 2.491 -3.418; H 1.608 0.766 -3.359; H -2.076 2.474 -1.968; H -1.115 3.158 -3.281; H -1.440 1.416 -3.234; H 0.873 4.479 -1.523; H 1.659 3.634 -0.181; H -0.067 3.997 -0.103; Cl -2.158 -0.309 0.640; Cl 1.897 -1.174 0.433; Cl 0.412 1.529 1.662; Cl -0.325 -1.040 -2.031"}}, {"species": "TaCl4", "name": "tantalum tetrachloride", "formula": "Cl4Ta", "spin": "doublet", "⟨S²⟩_in_ωB97M-V": 0.752, "starts_relaxed": {"by the learned potential": 16, "by DFT, until clearly higher": 5}, "in_PBE0-D3(BJ)": {"bonds_to_the_centre": [{"ligand": "Cl", "count": 4, "distances_Å": {"Ta–Cl": 2.266}, "bond_order": 1.06, "relaxed_force_constant_N_per_m": 278, "ligand's_intrinsic_charge_e": -0.29}], "angles_degrees": {"Cl–Ta–Cl": [103, 124]}, "centre's_charge_e": {"intrinsic": 1.15, "Bader": 2.23}, "centre's_intrinsic_spin_population": 0.91, "dipole_moment_D": 0.0, "highest_filled_level_eV": -5.84, "orbital_gap_eV": 2.72, "zero_point_energy_kJ_per_mol": 12.6, "entropy_at_298_K_J_per_mol_K": 382, "strongest_harmonic_infrared_bands_[cm⁻¹,km/mol]": [[107, 7], [392, 58], [406, 204]], "atoms_Å": "Ta 0.000 0.000 0.000; Cl 0.661 -1.938 -0.971; Cl 1.082 1.975 -0.246; Cl 0.254 -0.437 2.209; Cl -1.998 0.399 -0.992"}}, {"species": "SiMe3", "name": "trimethylsilyl radical", "formula": "C3H9Si", "smiles": "C[Si](C)C", "spin": "doublet", "⟨S²⟩_in_ωB97M-V": 0.751}], "run_times": ["search over shapes, conformers and spins, with the learned potential OrbMol-v2, 3 runs (5 to 18 atoms): 19 to 131 s each on 4 vCPUs (AMD EPYC).", "PBE0-D3(BJ) relaxations and vibrations, in the DFT code (18 atoms): 661 s on 8 vCPUs (AMD EPYC).", "single points in four functionals, with PBE0's charges and bond orders, in the DFT code (18 atoms): 535 s on 8 vCPUs (AMD EPYC).", "PBE0-D3(BJ) relaxations and vibrations, in the DFT code, 2 runs (5 to 13 atoms): 36 to 1,761 s each on 4 vCPUs (AMD EPYC).", "single points in four functionals, with PBE0's charges and bond orders, in the DFT code, 2 runs (5 to 13 atoms): 38 to 140 s each on 4 vCPUs (AMD EPYC).", "PBE0 single points without and with spin–orbit coupling, in the DFT code (18 atoms): 50 s on 8 vCPUs (AMD EPYC).", "CCSD(T) in a triple-zeta basis, and MP2 in a quadruple-zeta one, in the DFT code (18 atoms): 25 s on one H200.", "PBE0 single points without and with spin–orbit coupling, in the DFT code, 2 runs (5 to 13 atoms): 22 to 47 s each on 4 vCPUs (AMD EPYC).", "CCSD(T) in a triple-zeta basis, and MP2 in a quadruple-zeta one, in the DFT code, 2 runs (5 to 13 atoms): 49 to 214 s each on 16 vCPUs (AMD EPYC).", "PBE0-D3(BJ) single points of the two unrelaxed fragments, in the DFT code (5 atoms): 15 s on 8 vCPUs (AMD EPYC)."]}